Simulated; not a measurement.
{"formula": "Rb2OsCl5F", "space_group": "I4mm", "property": "magnetic ordering temperature, exchange couplings and magnons", "method": {"name": "r²SCAN+rVV10 fit to collinear orders' energies, with a classical Monte Carlo", "program": "The DFT code and UppASD 6.0.2", "known_error": "On insulators in our tests, it came within a quarter of the measured ordering temperature for 8 of 17, and was mostly too high."}, "notes": ["The couplings are from the energies of collinear orders, with the relaxed crystal held. 12 runs were made, in cells of up to 36 atoms. The k-meshes have 18 to 48 points.", "The magnons are from linear spin-wave theory without anisotropy.", "The Curie–Weiss temperature is much rougher than an ordering temperature, and can have the wrong sign where couplings compete.", "A coupling's neighbours are the number of such pairs that an atom of its first site has, on average.", "With the same couplings, quantum spins S would have mean-field and Curie–Weiss temperatures (S + 1)/S times as large as these classical ones.", "The values leave out spin–orbit coupling.", "The remaining notes are on the crystal's structure and ground state.", "Without a U, the gap in r²SCAN+rVV10 of a compound with moments on an open d shell can be several times too narrow.", "With spin–orbit coupling a gap in r²SCAN+rVV10 is usually too narrow, so it needn't be nearer the real one than the gap without.", "The magnetic orders were compared without spin–orbit coupling, which is strong on Os, and can change which is lowest.", "r²SCAN+rVV10 can choose the wrong magnetic order, or give one to a crystal that really has none."], "caution": "The crystal's structure or ground state is in some doubt; see the notes after the results.", "structure": {"cell": {"a": 7.049, "c": 9.303}, "sites": [["Rb", "4b", 0, 0.5, 0], ["Os", "2a", 0, 0, 0.246], ["Cl", "2a", 0, 0, 0.0001], ["Cl", "8c", 0.2363, 0.2363, 0.2504], ["F", "2a", 0, 0, 0.4521]], "relaxed_in": "r²SCAN+rVV10", "starting_structure": "a calculated one from the Alexandria database"}, "values": {"neel_temperature_K": 28, "mean_field_temperature_K": 36, "curie_weiss_temperature_K": -39, "model_keeps_the_order": true, "magnon_bandwidth_meV": 9.7, "fastest_magnon_speed_km_per_s": 6.8, "slowest_magnon_speed_km_per_s": 5.0, "mean_spins_with_what_they_induce_μB": {"Os": 2.0}, "chief_couplings": [{"pair": "Os–Os", "distance_Å": 6.82, "neighbours": 8, "spins": "opposed", "J_meV": -1.22}, {"pair": "Os–Os", "distance_Å": 7.05, "neighbours": 4, "spins": "parallel", "J_meV": -0.09}, {"pair": "Os–Os", "distance_Å": 9.3, "neighbours": 2, "spins": "parallel", "J_meV": -0.02}]}, "ground_state": {"method": "r²SCAN+rVV10", "program": "dft", "energy_above_hull_meV_per_atom": 7, "magnetic_order": "antiferromagnetic"}, "notes_on_the_results": {"notes": ["They are fitted to E = −Σ J e·e over pairs of unit vectors, so a positive J favours parallel spins. There are 3 couplings, out to 9.3 Å, which take in those of longer bonds. The fit misses the energies by 0.02 meV per spin, where those energies span 9.8 meV per spin.", "All of one atom's couplings add up to: Os +9.38 meV. In such a sum each counts as positive where it favours this order. In the model, parallel spins lie 9.8 meV per spin above this order, with the structure held.", "In the model this order is stable against every small turn, so no spiral, canting or other order lies lower.", "The remaining notes are on the crystal's structure and ground state.", "By the formula's charges, its Os has four 5d electrons, and in an octahedron spin–orbit coupling usually leaves such an ion with no moment (J = 0). So the real crystal may well have no moments on Os, and no order of them. In our tests K₂OsBr₆ and Ba₂YIrO₆ kept their moments even with the coupling, though both are really non-magnetic (Warzanowski et al., doi:10.1103/PhysRevB.108.125120, 2023; and Hammerath et al., arXiv:1707.06027, 2017)."]}, "run_times": {"this_property": ["r²SCAN+rVV10 single point, 2 runs (18 atoms, 36 k-points, spin-polarised): 29 to 59 s each on 4 vCPUs (Intel Xeon).", "r²SCAN+rVV10 single point, 10 runs (spin-polarised): from 13 s (18 atoms, 42 k-points) to 36 s (36 atoms, 24 k-points) on 16 vCPUs (Intel Xeon), summing to 3.9 min.", "UppASD, classical Heisenberg Monte Carlo temperature scan with the model's ground state and spin waves (2 spins and 14 couplings per cell, supercells of some thousands of spins): 14 s on 16 vCPUs (Intel Xeon).", "Together these used 72 vCPU-minutes."]}}